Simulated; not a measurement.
{"property": "capture of carriers at a defect's level", "host": "β-Si₃N₄", "formula": "Si3N4", "space_group": "P6_3/m", "defect": "C on a site of Si next to O on a site of N", "symbol": "C_Si–O_N", "level": "(-1/-2)", "lies_on": "site 2 of N's 2 kinds (3 Si at a mean 1.74 Å in the crystal)", "method": "Every value is calculated by DFT, and not measured, in our plane-wave PAW DFT code. Each is under its method's name: the screened hybrid HSE06; DD-r²SCAN, which is r²SCAN with a share of 1/ε∞ = 0.248 of unscreened exact exchange; the middle-range hybrid HISS; or plain r²SCAN, whose gap is too narrow. The cell has 168 sites, on r²SCAN's lattice, with one mean-value k-point and smooth cutoffs centred on 510 eV (HSE06 and HISS) and 540 eV (DD-r²SCAN and r²SCAN). Each charge's start came from a search of many sites, shapes and spins in r²SCAN and HSE06, on an earlier build. HSE06 relaxed those starts. To find two states that a downhill path joins, one charge's structure is then given the other charge and relaxed. Each method relaxed both states at those spins, and followed each along the line through the minima, with closed shells kept unpolarised. Lower electronic states were searched for at both minima's structures, and not at the other points. The points take a looser SCF tolerance than the default, which moved a test's energy by under 0.2 meV. Where the carrier leaves its orbital on the defect, the difference of the two curves is extended as a straight line. Levels have Kumagai and Oba's correction (Phys. Rev. B 89, 195205), and count from that method's own band edges. The ions beyond the cell are added, as a second vibration that a point charge displaces, to the relaxation energies, Huang–Rhys factors, light, barriers and cross-sections. Cross-sections follow Alkauskas, Yan and Van de Walle (Phys. Rev. B 90, 075202), on each method's anharmonic curves. All take HSE06's electron–phonon coupling with the bands within 26 meV of the edge, uncorrected for the cell's charge, and a point charge's Sommerfeld factor at HSE06's harmonic mean mass. That analysis is by our own code. There is no spin–orbit coupling, dispersion term, vibrational entropy or narrowing of the gap by vibrations.", "lab_check": {"result": "This kind missed most of the marks that were set before it was compared with measurements. Only its levels passed. The figures are HSE06's, mostly for Si, Ge and GaN, and no gate oxide or silicon nitride was checked.", "levels": "Passed in HSE06 and DD-r²SCAN, and missed in the other two. 55 of 57 were found, and missed by 0.13 eV on average (10% of the gap), and by up to 0.67. DD-r²SCAN's missed by 0.13, HISS's by 0.18 and r²SCAN's by 0.28. Differences within a host missed by 0.14 eV, which is 90% of their mean size, though those over 0.2 eV had the right sign in 93% of pairs. The only three in oxides (Ga₂O₃ and ZnO) were all about 0.4 eV too shallow (34 to 71% of their depth). HSE06's gaps of GaN and AlN are 8% too narrow, and the other hybrids' 5 to 16% too wide. Oxides' gaps may be further off.", "relaxation_energies": "Missed. 20 were too large by 0.17 eV on average (53% of the measured mean), as an offset and not a factor, and the other hybrids' were larger still. In GaN about 0.07 eV of that comes from how the measured ones are defined. Changes within a host were good to 28%, and those over 0.1 eV had the right sign in 96% of pairs. Ten phonon energies were 37% too low, largely as they leave out the ions beyond the cell.", "light": "Missed. All 16 energies were too low, by 0.45 eV on average (17%; DD-r²SCAN's missed by 12% and HISS's by 11%) and by up to 1.3 in ZnO, though changes over 0.2 eV within a host all had the right sign. Ten widths in GaN were within 11% on average, but their order was unreliable.", "cross_sections": "Missed badly. 30 of 44 got a value. The 16 that release under three times their relaxation energy were off by a median factor of 10, and by up to 10⁵. The other 14 were off by a median factor of about 6,000, and by up to 10¹⁰ or more, nearly all too low, as were all 7 at attractive centres.", "barriers": "Missed. The cross-sections' own had a value for only 11, which missed by 0.02 eV on average, or as much as their size. Of the 16 classical barriers on the curves, 8 were under 0.1 eV, and the rest were 0.12 to 2.3 eV. So a high barrier or a small cross-section here doesn't show that the real capture is slow."}, "known_error": "A random sample, of 69 levels of 25 defects, was repeated in HSE06 in a cell about twice as large, at one k-point. In gaps over 2 eV the levels moved by 0.3% of the gap on average, the relaxation energies by 1.5% of their mean and the barriers by 5% of theirs. In narrower gaps those were 1.3%, 7% and 27%, the last mostly in a few cases. Cross-sections typically moved under twofold, but at worst by over 10⁵ (in Ge). By the later, fuller set of those repeats, about one in nine distances between the minima, and one in seven Huang–Rhys factors, moved by 10% or more. Searching 26 crossings in all coordinates changed their barriers by about 20% of their mean, and lowered 5 by over 0.1 eV. In a small cell, VASP's HSE06 repeated 172 sums of the two relaxation energies to 0.3% of their mean in the wider gaps, and to 0.5% in the narrower. In one more it ended in another electronic state, and was 55% higher. A barrier that rests on an extended curve is rough. Searching 61 defects again, with three times the random moves, found a lower state at 7 of their 183 stable charges (4%).", "definitions": "Q is the mass-weighted distance along the straight line from the higher charge's minimum (x = 0) to the lower's (x = 1). A charge's relaxation energy is its energy at the other's structure above its own minimum. Its phonon energy is from the cell's curvature along Q about that minimum, and its Huang–Rhys factor counts the phonons in its relaxation. A barrier on the curves is the least classical energy at which the two states meet, with the carrier at its band's edge. Tunnelling or a crossing off the line can make a real activation energy far lower, and a repulsive centre's field adds to it. Marcus's is (released − λ)²/4λ, for the mean relaxation energy λ, where the two are within twofold. A capture is inverted if it releases more than the final charge's relaxation energy. Light's energies are vertical ones, between the level and that band's edge. They're given where they lie in the gap and both charges keep the carrier on the defect, and don't show that it glows. A width is at half height, for a Gaussian. It takes one vibration along the line for all those in the cell, and so is narrower than they would give wherever soft and stiff ones both take part. A cross-section is for direct capture by many phonons alone, into one final structure, and is the coefficient over √(3kT/m), with the density-of-states mass. It leaves out capture through excited or hydrogen-like states, other vibrations, Auger capture and light, so a real one can be far larger. The carrier is taken to be in its band, though many oxides trap holes by themselves. A host's atom between the sites, with an empty site beside it, has sometimes just swung aside by about 1 Å, with its bonds whole. A small v is a vacancy.", "notes_with_values_in_HSE06_unless_they_name_another_method": ["Some of these results are doubtful; see the notes after them."], "band_gap_eV": {"HSE06": 5.77, "DD-r²SCAN": 6.95, "HISS": 6.62, "r²SCAN": 4.99}, "level_above_valence_band_eV": {"HSE06": 4.16, "DD-r²SCAN": 4.59, "HISS": 4.6, "r²SCAN": 3.46}, "distance_between_the_minima_u½Å": {"HSE06": 1.34, "DD-r²SCAN": 1.35, "HISS": 1.37, "r²SCAN": 1.33}, "longest_move_of_an_atom_Å": {"HSE06": 0.18, "DD-r²SCAN": 0.17, "HISS": 0.16, "r²SCAN": 0.18}, "part_of_each_relaxation_energy_from_ions_beyond_the_cell_eV": 0.21, "states": [{"charge": -1, "net_spin_μB": 0, "structure_in_HSE06": "One O lies 0.42 Å from a 3-fold site of N, with 2 Si at 1.61 to 1.64 Å. One C lies between the sites, with 2 N at 1.36 to 1.40 Å and 1 Si at 2.10 Å. A 4-fold site of Si is empty, 2.12 Å from the O and 1.05 Å from the C. Those two atoms are 2.34 Å apart.", "relaxation_energy_eV": {"HSE06": 1.01, "DD-r²SCAN": 1.09, "HISS": 1.14, "r²SCAN": 0.96}, "phonon_energy_meV": {"HSE06": 62, "DD-r²SCAN": 65, "HISS": 65, "r²SCAN": 61}, "Huang_Rhys_factor": {"HSE06": 15.0, "DD-r²SCAN": 15.0, "HISS": 16.0, "r²SCAN": 14.0}}, {"charge": -2, "net_spin_μB": 1, "structure_in_HSE06": "One O lies 0.60 Å from a 3-fold site of N, with 2 Si at 1.59 to 1.63 Å. One C lies 0.97 Å from a 4-fold site of Si, with 2 N at 1.45 to 1.46 Å and 1 Si at 1.95 Å. Those two atoms are 2.40 Å apart.", "relaxation_energy_eV": {"HSE06": 0.98, "DD-r²SCAN": 1.06, "HISS": 1.09, "r²SCAN": 0.94}, "phonon_energy_meV": {"HSE06": 62, "DD-r²SCAN": 64, "HISS": 65, "r²SCAN": 61}, "Huang_Rhys_factor": {"HSE06": 14.0, "DD-r²SCAN": 15.0, "HISS": 15.0, "r²SCAN": 14.0}}], "electron_capture": {"reaction": "C_Si–O_N(-1) + e⁻ → C_Si–O_N(-2)", "centre": "repulsive", "energy_released_eV": {"HSE06": 1.61, "DD-r²SCAN": 2.36, "HISS": 2.02, "r²SCAN": 1.52}, "Marcus's_barrier_eV": {"HSE06": 0.1, "DD-r²SCAN": 0.38, "HISS": 0.19, "r²SCAN": 0.09}, "emitted_light_eV": {"HSE06": 0.63, "DD-r²SCAN": 1.3, "HISS": 0.93, "r²SCAN": 0.58}, "its_width_at_0_K_eV": {"DD-r²SCAN": 0.65, "HISS": 0.66}, "absorbed_light_that_frees_the_carrier_eV": {"HSE06": 2.62, "DD-r²SCAN": 3.46, "HISS": 3.16, "r²SCAN": 2.49}, "direct_multiphonon_cross_section_at_300_K_cm²": {"HSE06": 6.1e-19, "DD-r²SCAN": 3.2e-21, "HISS": 1e-19, "r²SCAN": 7.7e-19}, "its_range_among_the_hybrids_in_decades": 2.3, "in_HSE06": {"coupling_eV_per_u½Å": 0.028, "coupling_taken_at": "C_Si–O_N(-2)", "Sommerfeld_factor_at_300_K": 0.0019, "coefficient_at_300_K_cm³_per_s": 8.4e-12, "cross_section_cm²": {"150 K": 7.8e-20, "450 K": 1.8e-18}, "its_activation_energy_near_300_K_eV": 0.07}}, "hole_capture": {"reaction": "C_Si–O_N(-2) + h⁺ → C_Si–O_N(-1)", "centre": "attractive", "energy_released_eV": {"HSE06": 4.16, "DD-r²SCAN": 4.59, "HISS": 4.6, "r²SCAN": 3.46}, "barrier_on_the_curves_eV": {"HSE06": "over 2.5", "DD-r²SCAN": "over 2.5", "HISS": "over 2.5"}, "Marcus's_barrier_eV": {"HSE06": "over 2.5", "DD-r²SCAN": "over 2.5", "HISS": "over 2.5", "r²SCAN": 1.66}, "emitted_light_eV": {"HSE06": 3.14, "DD-r²SCAN": 3.49, "HISS": 3.47, "r²SCAN": 2.5}, "its_width_at_0_K_eV": {"HSE06": 0.65, "DD-r²SCAN": 0.68, "HISS": 0.69, "r²SCAN": 0.62}, "absorbed_light_that_frees_the_carrier_eV": {"HSE06": 5.13, "DD-r²SCAN": 5.65, "HISS": 5.69, "r²SCAN": 4.41}, "doubts_on_the_cross_section": "In HSE06 the capture releases over three times its relaxation energy, where one vibration gives far too little, and other routes usually take over. An attractive centre often captures much faster through its hydrogen-like states.", "direct_multiphonon_cross_section_at_300_K_cm²": {"HSE06": "under 1e-24", "DD-r²SCAN": "under 1e-24", "HISS": "under 1e-24", "r²SCAN": 5.8e-23}, "in_HSE06": {"coupling_eV_per_u½Å": 0.075, "coupling_taken_at": "C_Si–O_N(-1)", "Sommerfeld_factor_at_300_K": 41.0}}, "agreement_between_methods": {"the_level_lies": {"in the gap's upper half": "HSE06, DD-r²SCAN, HISS and r²SCAN"}, "the_lower_barrier_on_the_curves_is": {"the electron's": "HSE06, DD-r²SCAN, HISS and r²SCAN"}, "the_electron's_capture_is": {"inverted": "HSE06, DD-r²SCAN, HISS and r²SCAN"}, "the_hole's_capture_is": {"inverted": "HSE06, DD-r²SCAN, HISS and r²SCAN"}, "range_of_λ_among_the_hybrids_as_percent_of_its_mean": 11}, "atoms_in_HSE06": {"orbital_that_takes_the_carrier": "By Löwdin's projections at x = 0.5 and one k-point, which can make like atoms differ, it has 61% on C1 (mostly p) and 12% on N1 (mostly p), and 1% on the half of the atoms that is furthest from the defect.", "bonds_and_near_distances_that_change_most_Å_from_-1_to_-2": ["Si2–N4 1.929 → 2.082", "Si2–C1 2.100 → 1.949", "N1–C1 1.361 → 1.455", "Si4–N1 1.831 → 1.742", "N2–C1 1.399 → 1.450", "Si3–N1 1.788 → 1.738"], "columns": "atom | place at x = 0, in Å from the defect's middle | move to x = 1, in Å | moments at x = 0 and 1, in μB | Bader charges likewise", "nearest_atoms": ["O1 | -0.92 0.63 -0.92 | -0.02 0.13 -0.12 | 0.00 0.03 | -1.68 -1.69", "C1 | 0.81 -0.53 0.13 | -0.08 0.05 0.01 | 0.00 0.56 | 0.67 0.12", "N1 | 0.48 -1.73 0.68 | -0.03 -0.06 0.04 | 0.00 0.10 | -1.93 -2.01", "N2 | 1.69 0.38 0.75 | 0.04 0.03 -0.02 | 0.00 0.06 | -1.91 -1.99", "Si1 | -2.43 1.15 -0.69 | -0.01 0.03 -0.02 | 0.00 0.00 | 3.23 3.22", "Si2 | 0.19 -0.15 -1.83 | 0.04 -0.02 0.12 | 0.00 0.03 | 3.20 3.19", "N3 | -0.77 0.42 2.34 | 0.01 0.04 0.02 | 0.00 0.01 | -2.31 -2.31", "Si3 | 0.33 -2.82 -0.73 | 0.02 0.01 0.05 | 0.00 0.02 | 3.18 3.18", "N4 | -0.69 0.31 -3.49 | -0.01 -0.01 -0.03 | 0.00 0.00 | -2.35 -2.33", "Si4 | 0.37 -2.68 2.24 | -0.02 0.01 -0.03 | 0.00 0.03 | 3.17 3.17"]}, "curves_in_HSE06": {"columns": "x | Q in u½Å | the cell's energy in eV above its own minimum, of C_Si–O_N(-1) | of C_Si–O_N(-2). Brackets mark a point that the curve leaves out, as one charge's electrons are changing their state there or before it, and a dash one that wasn't obtained.", "points": ["-1.71 | -2.28 | 2.616 | –", "-1.27 | -1.70 | 1.412 | (3.724)", "-0.85 | -1.13 | 0.609 | 2.519", "-0.41 | -0.55 | 0.144 | 1.511", "0.00 | 0.00 | 0.000 | 0.772", "0.25 | 0.33 | 0.051 | 0.440", "0.50 | 0.67 | 0.203 | 0.199", "0.75 | 1.00 | 0.455 | 0.051", "1.00 | 1.34 | 0.807 | 0.000", "1.42 | 1.89 | 1.621 | 0.149", "1.83 | 2.45 | 2.715 | 0.613", "2.24 | 3.00 | 4.082 | 1.414", "2.66 | 3.56 | 5.775 | 2.614"]}, "host_crystal": {"primitive_cell_Å": ["0.0000 0.0000 -2.9061", "3.8027 -6.5865 0.0000", "-7.6055 0.0000 0.0000"], "supercell_matrix": [[0, 2, 1], [0, 1, -1], [-4, -1, 0]], "nearest_image_Å": 13.2, "means_over_directions_in_r²SCAN": {"optical_permittivity": 4.02, "static_permittivity": 7.75, "mean_longitudinal_optical_phonon_meV": 130}, "masses_of_one_band_and_valley_in_HSE06": {"electron": {"density_of_states": 0.71, "harmonic_mean": 0.47}, "hole": {"density_of_states": 1.0, "harmonic_mean": 0.96}}}, "notes_on_the_results": {"notes_with_values_in_HSE06_unless_they_name_another_method": ["This C_Si–O_N(-1) lies 0.46 eV above the lowest that was found at that charge, and so is metastable. The level between the two charges' lowest states is at 4.62 eV from the valence band's edge.", "In C_Si–O_N(-1), C has left its site."]}, "run_times": ["HSE06 relaxation and search for lower electronic states in our DFT code, 4 runs (168 atoms): 17 to 31 s each on one H100.", "HSE06 in our DFT code: both charges' relaxations, the points of both curves, and the searches for lower electronic states (168 atoms): 161 s on one H100.", "HSE06 relaxation of the perfect supercell, and band edges in the primitive cell, in our DFT code (168 atoms): 12 s on one H200.", "HSE06 electron–phonon couplings with the band edges in our DFT code (168 atoms): 107 s on one H100.", "DD-r²SCAN in our DFT code: both charges' relaxations, the points of both curves, and the searches for lower electronic states (168 atoms): 174 s on one H100.", "DD-r²SCAN relaxation of the perfect supercell, and band edges in the primitive cell, in our DFT code (168 atoms): 16 s on one H200.", "HISS in our DFT code: both charges' relaxations, the points of both curves, and the searches for lower electronic states (168 atoms): 191 s on one H100.", "HISS relaxation of the perfect supercell, and band edges in the primitive cell, in our DFT code (168 atoms): 27 s on one H200.", "r²SCAN in our DFT code: both charges' relaxations, the points of both curves, and the searches for lower electronic states (168 atoms): 626 s on 32 vCPUs (AMD EPYC 9755).", "r²SCAN relaxation of the perfect supercell, and band edges in the primitive cell, in our DFT code (168 atoms): 9 s on 32 vCPUs (AMD EPYC)."]}